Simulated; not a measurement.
{"formula": "CuSO4·5H2O", "space_group": "P-1", "property": "relaxed structure and ground state", "method": {"name": "BEEF-vdW", "program": "VASP 6.6.1", "in_general": "The crystal is relaxed with density functional theory in VASP, a plane-wave PAW code, using BEEF-vdW, a nonlocal van der Waals functional that was trained on molecules, solids and surfaces, with spin. DFT starts from a learned potential's guess (PET-MAD or PET-OMat) where that lies near the starting structure, and from the starting structure too where the guess goes far. A few collinear magnetic orders are tried wherever a moment survives, and the relaxation keeps the starting symmetry unless such an order lowers it. All this is at 0 K, for perfectly ordered crystals, without zero-point energy, spin–orbit coupling or a Hubbard U. VASP gives the energies, forces and stresses, and our own optimiser moves the atoms and the cell, with the stress corrected for the finite cutoff."}, "structure": {"cell": {"a": 6.085, "b": 6.141, "c": 11.197, "alpha": 78.9, "beta": 82.09, "gamma": 73.84}, "sites": [["Cu", "1a", 0, 0, 0], ["Cu", "1g", 0, 0.5, 0.5], ["H", "2i", 0.042, 0.222, 0.6975], ["H", "2i", 0.1233, 0.2962, 0.0973], ["H", "2i", 0.1501, 0.6529, 0.8806], ["H", "2i", 0.2414, 0.7741, 0.5143], ["H", "2i", 0.2428, 0.6104, 0.6417], ["H", "2i", 0.334, 0.8808, 0.3151], ["H", "2i", 0.2934, 0.1809, 0.6265], ["H", "2i", 0.3616, 0.0799, 0.3736], ["H", "2i", 0.3283, 0.1872, 0.8764], ["H", "2i", 0.4168, 0.911, 0.886], ["S", "2i", 0.3901, 0.4916, 0.2195], ["O", "2i", 0.0137, 0.729, 0.9299], ["O", "2i", 0.1481, 0.6902, 0.5747], ["O", "2i", 0.1278, 0.2158, 0.6171], ["O", "2i", 0.2283, 0.7238, 0.1939], ["O", "2i", 0.2821, 0.0432, 0.8929], ["O", "2i", 0.3414, 0.3841, 0.3479], ["O", "2i", 0.3722, 0.3415, 0.1327], ["O", "2i", 0.3975, 0.9117, 0.3832], ["O", "2i", 0.3679, 0.4812, 0.7961]], "relaxed_in": "BEEF-vdW", "starting_structure": "a calculated one from the Materials Project", "before_relaxation": {"space_group": "P-1", "cell": {"a": 5.971, "b": 6.057, "c": 10.837, "alpha": 77.61, "beta": 82.36, "gamma": 72.98}, "sites": [["Cu", "1a", 0, 0, 0], ["Cu", "1g", 0, 0.5, 0.5], ["H", "2i", 0.0646, 0.2029, 0.7028], ["H", "2i", 0.1204, 0.3038, 0.0991], ["H", "2i", 0.1644, 0.6391, 0.8808], ["H", "2i", 0.2358, 0.7827, 0.5094], ["H", "2i", 0.2543, 0.6005, 0.6419], ["H", "2i", 0.3062, 0.9056, 0.3048], ["H", "2i", 0.3226, 0.1673, 0.6273], ["H", "2i", 0.3368, 0.1042, 0.3695], ["H", "2i", 0.3431, 0.1832, 0.8766], ["H", "2i", 0.4307, 0.8949, 0.8927], ["S", "2i", 0.3771, 0.5081, 0.215], ["O", "2i", 0.0192, 0.7419, 0.9169], ["O", "2i", 0.1484, 0.6884, 0.5745], ["O", "2i", 0.1497, 0.2063, 0.6179], ["O", "2i", 0.2046, 0.7436, 0.1898], ["O", "2i", 0.2965, 0.0344, 0.9039], ["O", "2i", 0.3361, 0.3913, 0.3482], ["O", "2i", 0.3619, 0.3593, 0.1246], ["O", "2i", 0.3739, 0.93, 0.3772], ["O", "2i", 0.3785, 0.4588, 0.8023]]}}, "values": {"volume_Å3_per_atom": 9.35, "density_g_per_cm3": 2.11, "formation_energy_eV_per_atom": -0.973, "band_gap_eV": 0.74, "least_direct_gap_eV": 0.74, "magnetic_order": "ferromagnetic", "net_spin_moment_μB_per_formula_unit": 1.0, "largest_atomic_spin_moment_μB": 0.69}, "measured": ["Measured at an unlisted temperature: a = 5.986 Å, b = 6.141 Å, c = 10.736 Å, α = 77.33°, β = 82.27° and γ = 72.57° (Bacon and Titterton, Zeitschrift für Kristallographie, 1975; COD 9008253). The relaxed volume is 7.2% larger. In the measured cell, the relaxed fractional coordinates put every atom within 0.22 Å of its measured place."], "notes_on_the_results": {"notes": ["Relaxed CuSO₄·5H₂O: space group P-1, 42 atoms in the primitive cell, 9.35 Å³ per atom, 2.11 g/cm³", "Neighbours: Cu1 has 6 O (2 at 1.95, 2 at 2.00 and 2 at 2.76 Å) [CuO₄ square]. Cu2 has 6 O (2 at 2.00, 2 at 2.01 and 2 at 2.53 Å) [CuO₆ octahedron, uneven bonds, angles 86 to 94°]. H1, H4, H5, H7, H8 and H9 have 1 O at 0.98 to 0.99 Å, and face 1 O at 1.80 to 1.92 Å (O–H···O 155 to 171°). H2, H3 and H10 have 1 O at 0.98 to 0.99 Å, and face 1 O at 1.72 to 1.74 Å (O–H···O 170 to 175°). H6 has 1 O at 0.97 Å, and faces 1 O at 2.07 Å (O–H···O 164°). S has 4 O (2 at 1.49, 1 at 1.50 and 1 at 1.51 Å). O1, O2, O3 and O5 have 2 H at 0.98 to 0.99 Å (107 to 111° apart) and 1 Cu at 1.95 to 2.01 Å. O4 and O6 have 1 S at 1.49 Å and 1 Cu at 2.53 to 2.76 Å (S–O–Cu 130 to 138°). O7 and O9 have 1 S at 1.50 to 1.51 Å. O8 has 2 H at 0.97 and 0.98 Å (105° apart).", "The strongest bonds, judged by their lengths, form separate CuH₈S₂O₁₂, CuO₄H₈ and H₂O groups, and the shortest contact between those is H–O at 1.72 Å. Between atoms other than H it is O–O at 2.71 Å.", "DFT ends in this structure both from the starting structure and from a learned potential's guess.", "Formation energy: −0.973 eV per atom, from fcc Cu (space group Fm-3m), H₂ molecules, orthorhombic S₈ (space group Fddd) and O₂ molecules.", "Magnetism: undecided, since a doubled cell would be over our limit of 80 atoms, and so spins that are one cell apart couldn't be opposed, as in Cu–Cu pairs at 6.08 Å and Cu–Cu pairs at 6.14 Å. The results here are for the lowest order that was found without doubling the cell, which is ferromagnetic, with a net moment of 1.00 μB per formula unit (μ₀M = 0.059 T). There too, the lowest states are too close to rank with confidence. The moments within atomic spheres, whose radii are about 0.4 of each atom's shortest bond and so grow with it, are Cu1 0.69, Cu2 0.68, O1 0.03, O2 0.03, O3 0.03 μB.", "This is the lowest state found from three collinear starts. On the structure relaxed from parallel spins, rougher runs with fewer k-points give the states these energies in meV per Cu, by the share of Cu1–Cu2 pairs that are opposed: parallel, 0; all at 5.84 Å, +0.2; no moments, +359. With each relaxed and with the full k-points, the best other state lies 0.2 meV per Cu higher. In the list, the state at +359 is a metal.", "Band gap (BEEF-vdW): 0.74 eV, direct, at the zone-boundary point k = (0.5, 0, 0). Both edges belong to the minority spin. The valence bands are as high at the zone-boundary point k = (0, 0.5, 0.5), to within 0.01 eV. The conduction bands are as low at the zone-boundary point k = (0.5, 0, 0.5), to within 0.01 eV. Here k is in the reciprocal axes of the conventional cell."]}, "run_times": {"this_calculation": ["The learned potential PET-MAD, first guess at the structure, which DFT may not use (42 atoms): 33 s on 4 vCPUs (AMD EPYC).", "VASP, BEEF-vdW single point, 7 runs (42 atoms): from 1.9 min (24 k-points, light settings) to 14 min (64 k-points, spin-polarised) on 32 vCPUs, summing to 42 min.", "The learned potential PET-OMat, finite-difference Hessian to precondition DFT's relaxation, 4 runs (42 atoms): 20 to 34 s each on 4 vCPUs, summing to 1.8 min.", "VASP, BEEF-vdW relaxation, 4 runs (42 atoms, spin-polarised): from 19 min (60 k-points, 3 steps) to 46 min (18 k-points, 13 steps) on 32 vCPUs (AMD EPYC), summing to 2.1 h.", "VASP, BEEF-vdW single point with band energies (42 atoms, 60 k-points, bands at 314 k-points, spin-polarised): 31 min on 32 vCPUs (AMD EPYC).", "Together these used 108 vCPU-hours."]}}